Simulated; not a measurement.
{"formula": "Zr3CoN", "space_group": "Cmcm", "property": "magnetocrystalline anisotropy and orbital moments", "method": {"name": "r²SCAN with spin–orbit coupling, in the projected form, by second variation, summed by tetrahedra", "program": "dft", "known_error": "On 20 ferromagnetic metals in our tests, given their measured structures and orders, it had the measured easy direction for 16 and the anisotropy constant within a factor of two for 10, but another order can reverse its sign. r²SCAN has no unique form for spins that can tilt. On 60 random magnets with small cells, in the DFT code but with smearing, older PAW data and coarser k-meshes, the spin–orbit part in its multicollinear form, which we trust less, differed from the projected form's by a median of 21%, and had the other sign for 6. In the projected form, second variation came within 10% of self-consistent runs for 56 of the 58 of those that had both."}, "notes": ["The anisotropy is for 0 K, and includes the dipolar energy. We haven't tested the orbital moments against measurements.", "An element's sites are numbered as they come in the structure.", "The remaining notes are on the crystal's structure and ground state.", "r²SCAN can give a metal moments that are too large, or that the real one lacks, and can choose the wrong order."], "caution": "Some of these results are doubtful; see the notes after them.", "values": {"anisotropy_constant_MJ_per_m3": 0.011, "anisotropy_energy_meV_per_magnetic_atom": 0.0055, "easy_axis": "a", "hard_axis": "c", "direction_is_clear_of_the_k_point_error": false, "spin_magnetisation_T": 0.11, "orbital_moments_μB": {"spins along a": {"Zr1": -0.003, "Zr2": -0.006, "Co": 0.053}, "spins along b": {"Zr1": -0.004, "Zr2": -0.005, "Co": 0.055}}}, "structure": {"cell": {"a": 3.289, "b": 11.207, "c": 8.777}, "sites": [["Zr", "4c", 0, 0.0646, 0.25], ["Zr", "8f", 0, 0.3678, 0.0634], ["Co", "4c", 0, 0.7479, 0.25], ["N", "4a", 0, 0, 0]], "relaxed_in": "r²SCAN", "starting_structure": "a calculated one, made by putting other elements into a structure from the Materials Project or the Crystallography Open Database and relaxing it with the learned potential PET-OMat"}, "ground_state": {"method": "r²SCAN", "program": "dft", "energy_above_hull_meV_per_atom": 0, "magnetic_order": "ferromagnetic", "kind_of_order_is_decided_in_this_method": false}, "notes_on_the_results": {"notes": ["Spin–orbit coupling is added to the collinear state by second variation. In r²SCAN the spin moments within atomic spheres are Zr1 −0.04, Zr2 −0.03, Co 1.14 μB.", "The easiest direction comes out as a. Spins along b cost 0.0055 meV per magnetic atom more, and along c, the hardest, 0.1459. The barrier between the first two is K = 0.0109 MJ/m³, to within about 0.0060 from the k-points and how they are summed. K is too near its error, so which direction is easier isn't settled.", "In meV per magnetic atom, the energy along b less that along a is made of +0.0039 from spin–orbit coupling in second variation with smearing, −0.0024 from removing the smearing and +0.0040 from the dipolar fields between the atoms (without a sample's shape). Half the change in each element's spin–orbit energy is Zr +0.0199, Co −0.0179, N +0.0002. That splits what two elements cause together equally between them, and would add up to the first part if second order were exact. The shares leave out what removing the smearing adds, so they are at best a rough guide to which element causes the anisotropy.", "Orbital moments are means over a site's atoms, projected on orthogonalised (Löwdin) atomic orbitals, in second variation, and positive where parallel to the atom's spin.", "The anisotropy field 2|K|/M would be 0.247 T and the hardness 1.06, but no field, magnetic hardness or energy product is given as a value, since K's sign isn't settled.", "The elements' parts nearly cancel, so second variation may be far off a self-consistent result.", "The dipolar part is summed over the spin density of the run without spin–orbit coupling. It leaves out each atom's field on itself, taking an atom to be all the points that lie nearest to it.", "In its projected form, r²SCAN sees the spin density only along the direction that is being tested, so a tilt of the spins away from that direction has no exchange field.", "The finest k-mesh has 2,592 points. The directions' energies are summed on it by tetrahedra, which have no smearing but converge more slowly with the k-mesh. The density, the spin and orbital moments and the elements' shares have a Gaussian smearing of 0.1 eV. The PAW data and the cutoff, of 561 eV, are the defaults of the DFT code.", "The remaining notes are on the crystal's structure and ground state.", "The magnetic order is undecided, since the lowest states are too close to rank with confidence."]}, "run_times": {"this_property": ["r²SCAN single point (10 atoms, 324 k-points, spin-polarised): 31 s on 4 vCPUs (Intel Xeon).", "NumPy and SciPy, dipolar sum over the spin density: 5 s on 4 vCPUs (Intel Xeon).", "r²SCAN single point with force-theorem magnetic anisotropy, continued from the converged state (10 atoms, 324 k-points, 2,592-point k-mesh for the non-self-consistent bands, spin-polarised): 4.2 min on 4 vCPUs (Intel Xeon).", "Together these used 19 vCPU-minutes."]}}